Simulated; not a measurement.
{"formula": "Hf3Ni20B6", "space_group": "Fm-3m", "property": "orbital make-up of the electronic states", "method": {"name": "r²SCAN, with Löwdin's projections of the states", "program": "our DFT code", "known_error": "In our tests on 61 crystals, our DFT code and VASP agreed within 0.05 eV on a centre and 1 point on a share nine times in ten, but another choice of orbitals often changes a share by 10 to 60% of itself, and typically moves a centre by 0.1 eV, or by 0.3 for an early metal's d and 0.7 for a metal's p."}, "notes": ["Our DFT code projects the states on free atoms' orbitals, made orthogonal by Löwdin's method, and our own script averages over energy, so counts and shares are approximate.", "A shell's centre is the mean energy of the middle 80% of its filled states, over all its element's atoms, and its marks are the means around their 10% and 90% points. Its count includes its share of the bonds, so a formally empty shell has one too.", "Energies are from the Fermi level, and states are counted down to −12 eV, or −17 for Hf 5d and B 2p. A shell may have gaps between its marks, so its centre is a mean and needn't be a level. Weight in a distant band can pull a mark far out, and the centre too.", "Densities of states are of both spins, and are converged to about 5%, except beside narrow peaks and in dips. Those at the Fermi level are averaged over about 0.1 eV, so beside a steep edge they take in its tail.", "The rest of the states lies in shells that aren't named, such as most elements' outer s, or in no orbital, as between the atoms. Most metals' empty p shells aren't projected on, so their neighbours' counts and shares take in part of that weight.", "These states are calculated without spin–orbit coupling, which would split Hf 5d."], "values": {"filled_shells": {"Hf 5d": {"electrons_per_atom": 3.1, "centre_eV": -3.37, "lower_mark_eV": -6.5, "upper_mark_eV": -1.1}, "Ni 3d": {"electrons_per_atom": 8.8, "centre_eV": -2.29, "lower_mark_eV": -4.2, "upper_mark_eV": -0.8}, "B 2p": {"electrons_per_atom": 2.8, "centre_eV": -4.71, "lower_mark_eV": -6.7, "upper_mark_eV": -2.0}}, "states_at_the_fermi_level_per_eV_per_atom": 0.65, "mean_states_per_eV_per_atom_in_ranges_from_the_fermi_level": {"−1.5 to 0 eV": 1.4, "−0.3 to 0 eV": 0.57, "0 to 0.3 eV": 0.62, "0 to 1.5 eV": 0.35}, "shares_at_the_fermi_level_percent": {"Ni 3d": 68, "B 2p": 11, "Hf 5d": 10, "the rest": 11}, "states_at_the_fermi_level_per_eV_per_atom_of_its_element": {"Hf 5d": 0.61, "Ni 3d": 0.64, "B 2p": 0.34}}, "structure": {"cell": {"a": 10.573}, "sites": [["Hf", "4a", 0, 0, 0], ["Hf", "8c", 0.25, 0.25, 0.25], ["Ni", "32f", 0.386, 0.386, 0.386], ["Ni", "48h", 0, 0.1724, 0.1724], ["B", "24e", 0.2671, 0, 0]], "relaxed_in": "r²SCAN", "starting_structure": "a calculated one from the Materials Project"}, "ground_state": {"method": "r²SCAN", "program": "our DFT code", "energy_above_hull_meV_per_atom": 0, "magnetic_order": "none"}, "notes_on_the_results": {"notes": ["Within 1.5 eV of the Fermi level the density of states, per eV and atom and averaged over about 0.1 eV, is highest (2.34) at −1.35 eV. Within 1.5 eV of the Fermi level it is lowest (0.18) at +0.45 eV."]}, "run_times": {"this_property": ["Our DFT code, r²SCAN single point with density of states (29 atoms, 6×6×6 k-mesh, 11×11×11 k-mesh for the density of states): 42 s on 16 vCPUs (AMD EPYC)."]}}